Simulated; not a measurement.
{"formula": "Li4Cu3CrO8", "space_group": "R-3m", "property": "magnetic ground state among collinear orders", "method": {"name": "r²SCAN+U (U = 3 eV on Cu and 1 eV on Cr)", "program": "dft", "known_error": "On oxides and halides with a U in our tests, it told rightly whether a magnet has a net moment or is an antiferromagnet in 158 of 184, missed measured ordered moments by 0.3 μB on average, and gave an order to 10 of 11 that really have none. Its competing phases and elements may have used any of our builds. Put on one zero, their energies agreed within 0.13 meV per atom in nine of ten, but about one magnetic run in fifty ended in another state."}, "notes": ["The moments are spins alone, and a site's is that within a sphere whose radius is about 0.4 of its atom's shortest bond.", "A label such as O1 counts that element's sites, in the structure's order.", "In our tests on ten oxides and oxychlorides of divalent Cu, the gap in r²SCAN with a U missed measured ones by 0.4 eV on average, and was from 1.0 too narrow to 0.4 too wide."], "caution": "Some of these results are doubtful; see the notes after them.", "values": {"magnetic_order": "antiferromagnetic", "kind_of_order_is_decided_in_this_method": true, "net_moment_μB_per_formula_unit": 0.0, "site_moments_μB": {"Cu": [0.95, -0.95], "Cr": [2.31, -2.31], "O1": [0.45, -0.45], "O2": [0.3, -0.3]}, "list_of_orders": [{"order": "the ground state's order (spins opposed in none of the Cu–Cu pairs at 2.89 Å, all of the Cr–Cu pairs at 2.89 Å, none of the Cu–Cu pairs at 5.00 Å and all at 5.05 Å)", "energy_meV_per_magnetic_atom": -79}, {"order": "Cr opposed to Cu (spins opposed in none of the Cu–Cu pairs at 2.89 Å, all of the Cr–Cu pairs at 2.89 Å, none of the Cu–Cu pairs at 5.00 Å and none at 5.05 Å)", "energy_meV_per_magnetic_atom": -73}, {"order": "spins opposed in 2/3 of the Cu–Cu pairs at 2.89 Å, 2/3 of the Cr–Cu pairs at 2.89 Å, 1/3 of the Cu–Cu pairs at 5.00 Å and 1/3 at 5.05 Å", "energy_meV_per_magnetic_atom": -19.8}, {"order": "parallel spins", "energy_meV_per_magnetic_atom": 0}]}, "structure": {"cell": {"a": 5.791, "c": 14.204}, "sites": [["Li", "3a", 0, 0, 0], ["Li", "9e", 0.5, 0, 0], ["Cu", "9d", 0.5, 0, 0.5], ["Cr", "3b", 0, 0, 0.5], ["O", "6c", 0, 0, 0.2441], ["O", "18h", 0.1643, 0.8357, 0.5757]], "relaxed_in": "r²SCAN+U (U = 3 eV on Cu and 1 eV on Cr)", "starting_structure": "a calculated one from the Alexandria database"}, "ground_state": {"method": "r²SCAN+U", "program": "dft", "energy_above_hull_meV_per_atom": 67}, "notes_on_the_results": {"notes": ["By their coarse meshes of k-points, the list's energies can be several meV off.", "Spins are opposed in all of the Cr–Cu pairs at 2.90 Å and in none of the Cu–Cu pairs at 2.90 Å.", "This is the lowest state found from 11 collinear starts. The list's distances and energies, per Cu or Cr atom, are from rougher runs with fewer k-points, on the structure relaxed from parallel spins. With the two compared states relaxed and with the full k-points, this state lies 89 meV per Cu or Cr atom below parallel spins. The list leaves out further states, from −9.9 up."]}}